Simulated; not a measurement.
{"property": "binding energies and charge levels of a defect pair", "host": "α-Al₂O₃", "formula": "Al2O3", "space_group": "R-3c", "defect": "F on a site of O next to Mg on a site of Al", "symbol": "F_O–Mg_Al", "method": "The defects' values and the gaps are calculated by DFT, and not measured. The main ones are the hybrid HSE06's, with PBE0's and r²SCAN's beside them where those were obtained. The program is the DFT code, a plane-wave PAW code, at 420 eV, with one mean-value k-point in each supercell. In every functional the cell is held at r²SCAN's lattice, and the host's sites and the distances between them are r²SCAN's. At each charge r²SCAN relaxed many starts in the small cell (sites, bonds made or broken, spins and random moves), and the best of those in the main cell. HSE06 then relaxed the best few at the charges that might be stable, with further starts where a carrier might settle on one atom. PBE0, whose gap is wider, relaxed HSE06's lowest states again. Charged cells have Kumagai and Oba's correction (Phys. Rev. B 89, 195205), by our own code, with the static permittivity. Band edges are the perfect crystal's in the same functional, a hybrid's from a coarse mesh plus r²SCAN's change to a fine one, and they aren't shifted to the measured gap. As a check of the size, r²SCAN's lowest structures were relaxed again in the large cell. There is no spin–orbit coupling, dispersion term or vibrational energy. Each run's spin is collinear and fixed. Open shells with no net spin were tried only on dangling bonds in a covalent crystal, or where some moments had turned over by themselves. Holes on separate anions were mostly tried only with parallel spins, so their net spin is undecided.", "known_error": "Against 60 measured levels of pairs, most of them in Si and none a deep one in an oxide, this method's HSE06 missed by 0.09 eV on average and by at most 0.42, so close levels or spins may be in the wrong order, and 14 of the 60 came out metastable or at or beyond a band's edge. Against 18 measured binding energies HSE06 missed by 0.21 eV on average and by at most 0.74, nearly always binding too strongly. Other functionals' values weren't checked against measurements. Levels in wide-gap oxides and nitrides are probably less sure, since they move with the share of exact exchange. The large cell moved about 95% of r²SCAN's levels and bindings by 0.09 eV or less, though it tends to move a layered host's further. Searching 61 defects again, with three times the random moves, found a lower state in HSE06 for 5 of them, by 0.2 to 0.5 eV, and at 7 of 183 stable charges.", "definitions": "The two parts are nearest neighbours of their kinds of site, and an interstitial lies beside its partner or on an atom beside it. A binding energy is the separate parts' energy less the pair's, so it's positive where they attract. At a fixed charge the parts share it in the cheapest way that their counted states allow, which may leave a hole (h⁺) or an electron (e⁻) to the crystal. At a given Fermi level each has its own stable charge, and electrons come and go at that level. A neutral defect is the lowest of its neutral state and its charged ones with their carriers given to the crystal, at the band's edge or self-trapped. Each charge has the lowest sites, shape and spin that were found for it, so a level may join states on unlike sites. Levels are thermodynamic. Stable charges, structures and unlabelled values are HSE06's. A level at or just beyond an edge is of a localised state, and may lie inside the real gap, above all where HSE06's is too narrow. Another functional's values are for the same charges, from its own valence band, and may lie outside its own gap. They're left out where no such state was obtained in it, or its lowest isn't counted. A state isn't counted if a carrier has over 30% of its weight spread on the far half of the atoms, so shallow, hydrogen-like levels are missing, and such a donor or acceptor shows as charged across the gap. Nor is one in which the host breaks down at an extreme charge, by joining its anions with more holes than the parts bring or by further atoms leaving their sites, though most that have a milder charge's shape do count, as do most pairs with v_O at +2. Such states weren't searched in full. A state's energy is its cell's less the perfect cell's, with its electrons exchanged at the valence band's top and no reservoir for its atoms. Its nearest atoms are in Å from its middle. An atom's moment is the spin in its share of the cell, which can be a neighbour's dangling bond's. A small v is a vacancy.", "notes_with_values_in_HSE06_unless_they_name_another_method": [], "band_gap_eV": {"HSE06": 8.11, "PBE0": 8.86, "r2SCAN": 7.14}, "binding_energies": {"at_fixed_charge": [{"reaction": "F_O(+1) + Mg_Al(0) → F_O–Mg_Al(+1)", "binding_eV": {"HSE06": 0.38, "PBE0": 0.38}}, {"reaction": "F_O(+1) + Mg_Al(-1) → F_O–Mg_Al(0)", "binding_eV": {"HSE06": 0.78, "PBE0": 0.78, "r2SCAN": 0.79, "r2SCAN_in_the_large_cell": 0.79}}, {"reaction": "F_O(-1) + Mg_Al(-1) → F_O–Mg_Al(-2)", "binding_eV": {"HSE06": -0.12, "PBE0": -0.12, "r2SCAN": -0.1, "r2SCAN_in_the_large_cell": -0.11}}], "by_fermi_level_in_HSE06": [{"fermi_level": "the valence band's top", "reaction": "F_O(+1) + Mg_Al(+1) + e⁻ → F_O–Mg_Al(+1)", "binding_eV": {"HSE06": 0.1}}, {"fermi_level": "mid-gap", "reaction": "F_O(+1) + Mg_Al(-1) → F_O–Mg_Al(0)", "binding_eV": {"HSE06": 0.78}}, {"fermi_level": "the conduction band's bottom", "reaction": "F_O(-1) + Mg_Al(-1) → F_O–Mg_Al(-2)", "binding_eV": {"HSE06": -0.12}}], "between_neutral_defects_in_HSE06": {"binding_eV": {"HSE06": 8.14}, "with_their_carriers_in_the_crystal": []}, "further_apart_in_r2SCAN": {"charge": 0, "about": "Some pairings beyond nearest neighbours, on the nearest pair's kinds of site, each relaxed once at its spin, with no search. A negative energy means that it's bound more strongly.", "pairings": [{"sites_apart_Å": 3.22, "energy_above_the_nearest_pair_eV": {"r2SCAN": 0.37}}, {"sites_apart_Å": 3.43, "energy_above_the_nearest_pair_eV": {"r2SCAN": 0.4}}, {"sites_apart_Å": 3.56, "energy_above_the_nearest_pair_eV": {"r2SCAN": 0.41}}, {"sites_apart_Å": 3.86, "energy_above_the_nearest_pair_eV": {"r2SCAN": 0.33}}, {"sites_apart_Å": 4.16, "energy_above_the_nearest_pair_eV": {"r2SCAN": 0.27}}, {"sites_apart_Å": 4.33, "energy_above_the_nearest_pair_eV": {"r2SCAN": 0.37}}]}}, "stable_charges_in_HSE06": [1, 0, -2], "charge_transition_levels": [{"transition": "(+1/0)", "above_valence_band_eV": {"HSE06": 0.29, "PBE0": 0.67}, "below_conduction_band_in_HSE06_eV": 7.81}, {"transition": "(0/-2)", "above_valence_band_eV": {"HSE06": 7.97, "PBE0": 8.35, "r2SCAN": 7.23, "r2SCAN_in_the_large_cell": 7.23}, "below_conduction_band_in_HSE06_eV": 0.13}], "levels_of_metastable_charges_between": [{"transition": "(-1/-2)", "above_valence_band_eV": {"HSE06": 7.41, "r2SCAN": 6.71}, "below_conduction_band_in_HSE06_eV": 0.7}], "parts_alone": {"F_O": {"stable_charges_in_HSE06": [1, -1], "charge_transition_levels": [{"transition": "(+1/-1)", "above_valence_band_eV": {"HSE06": 7.52, "PBE0": 7.9, "r2SCAN": 6.78, "r2SCAN_in_the_large_cell": 6.79}, "below_conduction_band_in_HSE06_eV": 0.59}], "levels_of_metastable_charges_between": [{"transition": "(+1/0)", "above_valence_band_eV": {"HSE06": 8.04, "PBE0": 8.44, "r2SCAN": 7.26, "r2SCAN_in_the_large_cell": 7.25}, "below_conduction_band_in_HSE06_eV": 0.06}, {"transition": "(0/-1)", "above_valence_band_eV": {"HSE06": 7.0, "PBE0": 7.37, "r2SCAN": 6.31, "r2SCAN_in_the_large_cell": 6.32}, "below_conduction_band_in_HSE06_eV": 1.11}]}, "Mg_Al": {"stable_charges_in_HSE06": [1, 0, -1], "charge_transition_levels": [{"transition": "(+1/0)", "above_valence_band_eV": {"HSE06": 0.28, "PBE0": 0.66}, "below_conduction_band_in_HSE06_eV": 7.82}, {"transition": "(0/-1)", "above_valence_band_eV": {"HSE06": 0.69, "PBE0": 1.06, "r2SCAN": 0.21, "r2SCAN_in_the_large_cell": 0.2}, "below_conduction_band_in_HSE06_eV": 7.42}]}}, "states": [{"method": "HSE06", "charge": 2, "stable_for_fermi_levels_eV": null, "net_spin_μB": 2, "structure": "One Mg lies on a 6-fold site of Al, with 5 O at 1.92 to 2.19 Å and 1 F at 1.95 Å. One F lies on a 4-fold site of O, with 3 Al at 1.88 to 2.19 Å and 1 Mg at 1.95 Å. Those two atoms are 1.95 Å apart. Its largest moments, in μB, are 0.69 on O, 0.45 on O and 0.44 on O.", "energy_eV": {"HSE06": -1626.105}, "of_which_Kumagai_Oba_correction_eV": 0.612}, {"method": "HSE06", "charge": 1, "stable_for_fermi_levels_eV": [0.0, 0.29], "net_spin_μB": 1, "structure": "One F lies on a 4-fold site of O, with 3 Al at 1.88 to 2.18 Å and 1 Mg at 1.93 Å. One Mg lies on a 6-fold site of Al, with 5 O at 1.92 to 2.22 Å and 1 F at 1.93 Å. Those two atoms are 1.93 Å apart. Its largest moments, in μB, are 0.70 on O.", "energy_eV": {"HSE06": -1626.213}, "of_which_Kumagai_Oba_correction_eV": 0.164, "nearest_atoms": ["F -0.43 0.75 -0.42", "Mg 0.43 -0.75 0.42", "Al 0.53 2.11 -1.30", "O -0.30 -2.34 -0.38", "O 2.20 -0.64 -0.36", "O -1.03 -0.72 1.84", "Al -2.00 0.65 -1.75", "O 1.21 0.51 1.86", "Al -2.02 0.62 1.06", "O 1.23 -2.17 1.94", "O -2.64 1.87 -0.36", "O -1.00 2.01 -2.52", "O -2.60 -0.60 -0.34"], "next_state_found": {"method": "HSE06", "higher_by_eV": {"HSE06": 0.08}, "net_spin_μB": 1, "structure": "One Mg lies on a 6-fold site of Al, with 5 O at 1.93 to 2.08 Å and 1 F at 1.97 Å. One F lies on a 4-fold site of O, with 3 Al at 1.88 to 2.20 Å and 1 Mg at 1.97 Å. Those two atoms are 1.97 Å apart. Its largest moments, in μB, are 0.55 on O and 0.30 on O."}}, {"method": "HSE06", "charge": 0, "stable_for_fermi_levels_eV": [0.29, 7.97], "net_spin_μB": 0, "structure": "One F lies on a 4-fold site of O, with 3 Al at 1.88 to 2.17 Å and 1 Mg at 1.99 Å. One Mg lies on a 6-fold site of Al, with 5 O at 1.93 to 2.08 Å and 1 F at 1.99 Å. Those two atoms are 1.99 Å apart.", "energy_eV": {"HSE06": -1625.92}, "of_which_Kumagai_Oba_correction_eV": 0, "nearest_atoms": ["F -0.46 0.76 -0.44", "Mg 0.46 -0.76 0.44", "Al 0.49 2.14 -1.31", "O -0.35 -2.29 -0.42", "O 2.18 -0.57 -0.43", "O 1.15 -2.03 1.85", "O 1.17 0.58 1.82", "Al -2.04 0.68 -1.77", "O -1.09 -0.68 1.82", "Al -2.05 0.65 1.04", "O -2.67 1.90 -0.39", "O -1.04 2.04 -2.54", "O -2.65 -0.56 -0.38"], "next_state_found": {"method": "HSE06", "higher_by_eV": {"HSE06": 0.04}, "net_spin_μB": 0, "structure": "One F lies on a 4-fold site of O, with 3 Al at 1.92 to 2.18 Å and 1 Mg at 2.19 Å. One Mg lies on a 6-fold site of Al, with 5 O at 1.91 to 2.10 Å and 1 F at 2.19 Å. Those two atoms are 2.19 Å apart."}}, {"method": "HSE06", "charge": -1, "stable_for_fermi_levels_eV": null, "net_spin_μB": 1, "structure": "One F lies 0.73 Å from a 4-fold site of O, with 2 Al at 1.73 to 2.25 Å and 1 Mg at 1.93 Å. One Mg lies on a 6-fold site of Al, with 1 F at 1.93 Å and 5 O at 1.95 to 2.16 Å. Those two atoms are 1.93 Å apart. Its largest moments, in μB, are 0.29 on Al, 0.17 on F and 0.10 on Al.", "energy_eV": {"HSE06": -1617.386}, "of_which_Kumagai_Oba_correction_eV": 0.157}, {"method": "HSE06", "charge": -2, "stable_for_fermi_levels_eV": [7.97, 8.11], "net_spin_μB": 0, "structure": "One F lies between the sites, with 2 Al at 1.78 to 2.17 Å, 1 Mg at 2.02 Å and 3 O at 2.18 to 2.29 Å. One Mg lies on a 6-fold site of Al, with 5 O at 1.97 to 2.34 Å and 1 F at 2.02 Å. A 4-fold site of O is empty, 1.32 Å from the F and 1.66 Å from the Mg. Those two atoms are 2.02 Å apart.", "energy_eV": {"HSE06": -1609.978}, "of_which_Kumagai_Oba_correction_eV": 0.612, "nearest_atoms": ["F 0.18 0.91 0.34", "Mg 0.33 -1.09 0.16", "Al 0.37 1.51 -1.32", "Al -1.87 0.16 -1.81", "O -0.36 -2.79 -0.55", "O 2.17 -1.04 -0.53", "Al -2.01 0.18 0.79", "O -1.08 -1.14 1.70", "Al 0.41 1.50 2.42", "O 1.38 0.03 1.93", "O -1.35 1.70 1.75", "O 1.16 -2.51 1.72", "O 2.19 1.49 -0.58", "O -0.35 3.10 -0.54", "O -2.75 1.49 -0.46"], "next_state_found": {"method": "HSE06", "higher_by_eV": {"HSE06": 0.06}, "net_spin_μB": 0, "structure": "One F lies between the sites, with 3 Al at 1.85 to 2.27 Å, 1 Mg at 1.87 Å and 3 O at 2.20 to 2.39 Å. One Mg lies on a 6-fold site of Al, with 1 F at 1.87 Å and 5 O at 1.97 to 2.09 Å. A 4-fold site of O is empty, 1.21 Å from the F and 1.89 Å from the Mg. Those two atoms are 1.87 Å apart. Of the host's other atoms, these have drawn together: Al–Al from 3.50 to 2.89 Å. Of the host's other atoms, these have drawn apart: O–Al from 1.97 to 2.64 Å and Al–O from 1.97 to 2.58 Å."}}, {"method": "HSE06", "charge": -3, "stable_for_fermi_levels_eV": null, "net_spin_μB": 1, "structure": "One F lies between the sites, with 2 Al at 1.81 to 2.35 Å, 1 Mg at 1.87 Å and 3 O at 2.21 to 2.34 Å. One Mg lies on a 6-fold site of Al, with 1 F at 1.87 Å and 5 O at 1.97 to 2.11 Å. A 4-fold site of O is empty, 1.16 Å from the F and 1.97 Å from the Mg. Those two atoms are 1.87 Å apart. Of the host's other atoms, these have drawn together: Al–Al from 3.85 to 2.80 Å and Al–Al from 3.50 to 2.64 Å. Of the host's other atoms, these have drawn apart: Al–O from 1.97 to 2.99 Å, Al–O from 1.97 to 2.59 Å and Al–O from 1.97 to 3.01 Å. Its largest moments, in μB, are 0.27 on Al and 0.14 on Al.", "energy_eV": {"HSE06": -1601.277}, "of_which_Kumagai_Oba_correction_eV": 1.339}, {"method": "HSE06", "charge": -4, "stable_for_fermi_levels_eV": null, "net_spin_μB": 0, "structure": "One F lies between the sites, with 2 Al at 1.81 to 2.36 Å, 1 Mg at 1.85 Å and 3 O at 2.20 to 2.37 Å. One Mg lies on a 6-fold site of Al, with 1 F at 1.85 Å and 5 O at 2.00 to 2.15 Å. A 4-fold site of O is empty, 1.25 Å from the F and 1.98 Å from the Mg. Those two atoms are 1.85 Å apart. Of the host's other atoms, these have drawn together: Al–Al from 3.85 to 2.46 Å and Al–Al from 3.50 to 2.59 Å. Of the host's other atoms, these have drawn apart: Al–O from 1.97 to 2.59 Å, Al–O from 1.97 to 3.03 Å, Al–O from 1.97 to 2.62 Å and Al–O from 1.97 to 3.00 Å.", "energy_eV": {"HSE06": -1592.943}, "of_which_Kumagai_Oba_correction_eV": 2.41}], "search": {"charges_tried": [-4, -3, -2, -1, 0, 1, 2], "r2SCAN_relaxations_in_the_small_cell": 391, "r2SCAN_relaxations_in_the_main_cell": 49, "HSE06_relaxations": 30}, "host_crystal": {"lattice": "relaxed in r²SCAN", "primitive_cell_Å": ["-4.7587 0.0000 0.0000", "2.3794 -4.1212 0.0000", "-2.3794 1.3737 4.3315"], "atoms_Å": ["Al -4.7587 0.0000 1.9243", "Al 0.0000 -2.7474 2.4072", "Al -2.3794 -1.3737 0.2415", "Al -2.3794 -1.3737 4.0901", "O -3.3008 0.0000 3.2487", "O -1.4579 -2.7474 1.0829", "O -3.1083 -2.8586 3.2487", "O -1.6504 0.1112 1.0829", "O -0.7289 -1.2626 3.2487", "O -4.0298 -1.4849 1.0829"], "static_permittivity_in_r2SCAN_xx_yy_zz": [9.3, 9.3, 11.3], "supercells": {"small": {"atoms": 80, "nearest_image_Å": 9.5}, "main": {"atoms": 190, "nearest_image_Å": 12.7, "matrix": [[-2, -3, -1], [0, 2, -1], [3, 0, -1]], "k_point": [0.23, -0.23, -0.25]}, "large": {"atoms": 380, "nearest_image_Å": 16.1}}}, "run_times": ["search of many r²SCAN relaxations, four at a time, in the small cell, 10 runs (80 atoms): 544 to 959 s each on 16 vCPUs (AMD EPYC).", "r²SCAN relaxation, in the main cell, 56 runs: 32 to 321 s each on 8 vCPUs (AMD EPYC, Intel Xeon).", "HSE06 band edges, in the primitive cell (10 atoms): 9 s on 32 vCPUs (AMD EPYC).", "r²SCAN band edges, in the primitive cell, 2 runs (10 atoms): 8 to 29 s each on 32 vCPUs (AMD EPYC).", "HSE06 relaxation, in the main cell, 31 runs: 5 to 24 s each on one H100.", "r²SCAN relaxation, in the large cell: 32 s on 32 vCPUs (AMD EPYC).", "r²SCAN relaxation, in the large cell, 4 runs: 5 to 9 s each on one H100.", "PBE0 relaxation, in the main cell, 5 runs: 5 to 10 s each on one H100.", "PBE0 band edges, in the primitive cell (10 atoms): 10 s on 32 vCPUs (AMD EPYC)."]}